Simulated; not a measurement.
{"material": "amorphous SiO₂/largely crystalline HfO₂ with an oxide layer of 50% Al and 50% Bi", "family": "dipole layers between amorphous silica and largely crystalline hafnia", "design": {"dopant": "Bi", "codopant": "Al", "share": 50}, "added_cations_1e14_per_cm2": {"Al": 3.63, "Bi": 3.63}, "method": "Learned potentials made this structure. NEP89 quenched the two films, and PET-MAD relaxed them, and then, with every mass set to 25 u, melted the middle of the stack at 5000 K, held it at 3200 K for 4.5 ps, cooled it to 1400 K in 9 ps and then to 100 K, and relaxed it. r²SCAN at 500 eV (PAW, Γ point, dipole correction) then relaxed it for up to 12 steps, towards 0.12 eV/Å. Atoms tagged 0 stayed where the potentials put them, and those tagged 2 moved as one body. The undoped stacks' and crystalline oxides' values were calculated beforehand in the DFT code, with the same PAW files. A threshold shift is the vacuum step of a blank, which is the same stack with a layer of HfO₂, less this stack's.", "check_against_measurements": "This method missed its check: for six elements, differences between mean shifts were 0.32 V off, where 0.25 was allowed and predicting no change gives 0.44. That supports a large change's direction, and not its size. The other quantities are unchecked. Measured with Al alone, in other stacks: +40 mV for each 10¹⁴/cm² (Suarez-Segovia et al., IEEE Electron Device Letters), and +0.12 V for 0.56 nm of its oxide (Zheng et al., IEEE Transactions on Electron Devices, 2022). No measured shift was compared for Bi.", "limits": "There is no silicon channel, gate metal or fixed charge, and the layer was put at the interface by hand. The potentials have no explicit long-range electrostatics. PET-MAD's energies favour large dipoles more than r²SCAN's do, so it probably exaggerates differences between layers. The slab's free faces can set its gap. The melt's height is fixed by an assumed volume for each oxide, which the added thickness mostly repeats.", "note": "This is one small glass. Its step scatters from glass to glass by 0.6 to 1.2 V, depending on the layer, so only the mean of many is a prediction. A state's shares are as the DFT code divides it among the atoms, and another division would give other shares.", "zero_of_the_shifts": "The blank only adds HfO₂ to HfO₂, which should shift nothing, yet its vacuum step lies 0.26 ± 0.05 V from that of the stack with no layer, for an unknown cause. So the zero of these shifts is unsure by about that much, and those from the blank were mostly more negative than the measured ones.", "threshold_shift_of_all_cells_V": {"mean": -0.333, "standard_error": 0.073, "cells": 126, "mean_from_the_stack_with_no_layer": -0.07}, "r2SCAN": {"vacuum_step_hafnia_less_silica_eV": -1.779, "slab_gap_eV": 3.641, "highest_filled_state_shares": {"O": 0.86, "Si": 0.0, "Hf": 0.03, "Bi": 0.1, "Al": 0.01}, "lowest_empty_state_shares": {"O": 0.43, "Si": 0.0, "Hf": 0.55, "Bi": 0.02, "Al": 0.0}, "threshold_shift_V": 0.156, "largest_force_left_eV_per_angstrom": 0.104, "dopants": {"Al": {"effective_coordination_number": 3.94, "oxygen_bond_angstrom": 1.782, "share_of_its_oxygens_on_Si": 0.07, "share_of_its_oxygens_on_Hf": 0.71}, "Bi": {"effective_coordination_number": 3.61, "oxygen_bond_angstrom": 2.202, "share_of_its_oxygens_on_Si": 0.31, "share_of_its_oxygens_on_Hf": 0.56}}, "Si_O_Si_bridges": 45, "oxygens_on_one_Si": 6, "O_O_bonds": 0}, "structure_from_the_learned_potentials": {"cell_angstrom": [10.5, 10.5, 29.0], "elements": "O Si O Si O O O Si Si Si Si O O O O O O O Si O O O O O O O O Si Si O O O Si Si Si Si O O O O O Si O Si Si O O Si O O O Si Si Si O O Si O O O O O O O O O O Si Si O O Si O O O O Hf O Hf O Hf O O O O O O O Hf O O O O Hf O Hf Hf Hf Hf Hf O O O O O O O O Hf Hf O O O O O O O O Hf Hf O O Hf O Hf O O Hf O Hf O Hf O O Hf O Hf O Hf Hf O Hf O O Bi Al Al O Al Bi O Al O O O Bi O O O O O O Bi O", "tags": "11100011011101111000110011011101001011001111000111100000000100000100000112211211111112122112122122112222121111211122211212222222211211212212112211111111111111111111", "positions_angstrom": [[8.196, 6.14, 12.115], [3.556, 2.093, 12.051], [6.556, 2.475, 9.944], [8.991, 2.382, 6.354], [5.299, 9.043, 7.253], [9.316, 6.219, 5.268], [2.783, 0.876, 12.785], [9.267, 1.665, 11.088], [4.609, 7.704, 7.836], [1.54, 4.166, 12.954], [6.536, 2.606, 11.574], [3.072, 6.869, 11.694], [9.418, 9.768, 7.616], [1.793, 10.264, 10.099], [7.148, 5.411, 9.816], [0.747, 2.908, 13.578], [4.078, 5.227, 9.753], [3.86, 3.095, 8.141], [1.38, 1.75, 6.713], [6.755, 5.609, 5.261], [3.03, 3.567, 12.553], [4.502, 7.726, 9.451], [10.026, 8.776, 5.267], [5.055, 3.831, 6.002], [6.477, 4.146, 12.025], [8.677, 0.931, 9.782], [8.08, 2.36, 7.708], [4.229, 6.619, 10.627], [0.318, 4.388, 10.253], [0.766, 4.886, 11.733], [10.437, 7.407, 7.466], [3.179, 1.969, 10.485], [5.292, 5.45, 5.934], [2.692, 6.386, 6.285], [2.663, 0.9, 9.392], [8.342, 5.941, 8.894], [5.582, 6.54, 11.554], [9.776, 5.447, 9.575], [0.071, 2.704, 6.626], [8.96, 0.892, 5.65], [1.598, 5.383, 14.089], [2.211, 9.951, 13.348], [10.026, 2.989, 10.562], [0.551, 9.757, 10.964], [9.948, 10.167, 6.117], [8.339, 5.241, 7.453], [8.464, 3.611, 5.435], [7.468, 1.558, 8.949], [10.238, 0.509, 11.645], [1.189, 9.14, 12.336], [5.184, 1.949, 12.221], [4.161, 2.634, 6.619], [5.199, 0.071, 7.768], [8.218, 5.172, 5.834], [0.951, 0.298, 6.115], [2.693, 2.35, 5.948], [10.4, 7.28, 5.835], [2.547, 5.174, 7.378], [3.906, 0.121, 8.746], [10.219, 8.764, 9.956], [8.208, 7.57, 8.735], [5.4, 6.366, 7.301], [3.919, 6.022, 5.251], [6.625, 0.3, 8.476], [1.715, 1.569, 8.276], [1.7, 4.153, 9.443], [4.995, 1.237, 6.642], [9.597, 8.398, 8.465], [3.162, 4.442, 8.706], [3.12, 7.67, 7.179], [1.366, 6.71, 5.433], [6.872, 5.58, 11.405], [2.626, 3.908, 17.863], [1.909, 9.789, 23.745], [1.91, 6.291, 23.749], [5.113, 4.499, 18.222], [3.841, 4.114, 19.699], [1.907, 2.788, 23.745], [9.463, 0.191, 17.159], [10.461, 6.108, 19.869], [6.843, 3.261, 18.345], [6.14, 10.202, 20.059], [3.407, 9.727, 19.495], [5.408, 6.562, 20.185], [5.522, 2.739, 20.09], [4.314, 4.541, 21.736], [2.939, 2.25, 19.654], [9.564, 4.547, 21.734], [3.06, 8.04, 23.321], [6.755, 6.801, 16.599], [9.517, 10.322, 19.162], [9.567, 8.039, 21.736], [0.601, 6.14, 16.985], [3.056, 1.039, 23.318], [6.835, 1.042, 21.932], [4.328, 3.455, 16.474], [0.474, 9.789, 22.216], [5.725, 6.291, 22.22], [3.656, 7.729, 19.745], [10.331, 7.464, 18.327], [9.56, 1.046, 21.733], [1.589, 4.541, 21.931], [9.6, 9.793, 23.684], [9.598, 2.793, 23.685], [5.321, 9.376, 16.166], [9.602, 6.291, 23.691], [9.408, 1.689, 15.713], [7.491, 5.05, 19.197], [2.813, 6.135, 17.36], [9.42, 4.349, 19.608], [6.839, 4.542, 21.93], [4.866, 1.565, 17.674], [1.896, 7.894, 18.481], [2.838, 5.848, 19.576], [4.31, 1.04, 21.735], [7.161, 6.29, 23.748], [4.351, 9.792, 23.693], [4.429, 7.318, 17.973], [1.207, 1.898, 15.254], [8.306, 1.041, 23.317], [3.798, 5.231, 15.863], [4.351, 6.288, 23.689], [8.31, 8.04, 23.32], [1.594, 8.04, 21.929], [3.056, 4.538, 23.319], [7.158, 2.793, 23.746], [6.841, 8.039, 21.931], [5.721, 2.792, 22.219], [7.16, 9.789, 23.746], [7.99, 0.726, 19.97], [9.252, 5.001, 15.04], [5.722, 9.79, 22.22], [1.005, 1.273, 17.385], [0.557, 3.625, 16.164], [0.471, 2.791, 22.216], [6.37, 3.274, 16.331], [8.308, 4.541, 23.319], [1.585, 1.04, 21.929], [4.46, 0.853, 19.53], [0.473, 6.292, 22.22], [8.152, 2.684, 20.02], [6.635, 6.7, 18.514], [4.316, 8.046, 21.738], [4.348, 2.79, 23.688], [2.358, 9.362, 16.778], [6.712, 8.334, 15.821], [1.552, 2.537, 18.528], [0.136, 9.062, 16.949], [0.486, 5.224, 15.478], [3.65, 6.935, 13.85], [3.123, 2.267, 15.439], [9.247, 3.434, 16.04], [2.531, 7.499, 15.795], [8.848, 3.69, 17.705], [3.452, 9.014, 13.701], [6.295, 0.712, 16.048], [0.43, 3.034, 19.819], [1.406, 10.377, 14.726], [8.387, 7.652, 18.626], [7.961, 9.642, 16.221], [7.979, 1.981, 12.069], [7.003, 7.84, 14.153], [8.804, 6.964, 13.87], [7.559, 1.184, 17.977]]}, "structure_after_r2SCAN": {"cell_angstrom": [10.5, 10.5, 29.0], "elements": "O Si O Si O O O Si Si Si Si O O O O O O O Si O O O O O O O O Si Si O O O Si Si Si Si O O O O O Si O Si Si O O Si O O O Si Si Si O O Si O O O O O O O O O O Si Si O O Si O O O O Hf O Hf O Hf O O O O O O O Hf O O O O Hf O Hf Hf Hf Hf Hf O O O O O O O O Hf Hf O O O O O O O O Hf Hf O O Hf O Hf O O Hf O Hf O Hf O O Hf O Hf O Hf Hf O Hf O O Bi Al Al O Al Bi O Al O O O Bi O O O O O O Bi O", "tags": "11100011011101111000110011011101001011001111000111100000000100000100000112211211111112122112122122112222121111211122211212222222211211212212112211111111111111111111", "positions_angstrom": [[8.279, 5.957, 12.044], [3.617, 2.065, 12.011], [6.586, 2.469, 9.931], [8.991, 2.382, 6.354], [5.299, 9.043, 7.253], [9.316, 6.219, 5.268], [2.822, 0.878, 12.786], [9.299, 1.66, 11.083], [4.609, 7.704, 7.836], [1.694, 4.179, 12.901], [6.562, 2.576, 11.554], [3.126, 6.805, 11.693], [9.418, 9.768, 7.616], [1.794, 10.246, 10.084], [7.141, 5.374, 9.782], [0.945, 2.913, 13.558], [4.112, 5.22, 9.728], [3.86, 3.095, 8.141], [1.38, 1.75, 6.713], [6.755, 5.609, 5.261], [3.165, 3.576, 12.462], [4.513, 7.727, 9.451], [10.026, 8.776, 5.267], [5.055, 3.831, 6.002], [6.424, 4.111, 12.005], [8.706, 0.935, 9.773], [8.08, 2.36, 7.708], [4.273, 6.599, 10.608], [0.331, 4.399, 10.266], [0.807, 4.895, 11.748], [10.437, 7.407, 7.466], [3.185, 1.949, 10.467], [5.292, 5.45, 5.934], [2.692, 6.386, 6.285], [2.658, 0.886, 9.381], [8.342, 5.941, 8.894], [5.645, 6.539, 11.527], [9.781, 5.448, 9.581], [0.071, 2.704, 6.626], [8.96, 0.892, 5.65], [1.866, 5.38, 14.041], [2.326, 9.893, 13.302], [10.065, 2.986, 10.577], [0.566, 9.743, 10.966], [9.948, 10.167, 6.117], [8.339, 5.241, 7.453], [8.464, 3.611, 5.435], [7.487, 1.546, 8.942], [10.253, 0.492, 11.646], [1.234, 9.127, 12.328], [5.233, 1.858, 12.173], [4.161, 2.634, 6.619], [5.199, 0.071, 7.768], [8.218, 5.172, 5.834], [0.951, 0.298, 6.115], [2.693, 2.35, 5.948], [10.4, 7.28, 5.835], [2.547, 5.174, 7.378], [3.906, 0.121, 8.746], [10.227, 8.746, 9.961], [8.208, 7.57, 8.735], [5.4, 6.366, 7.301], [3.919, 6.022, 5.251], [6.625, 0.3, 8.476], [1.715, 1.569, 8.276], [1.71, 4.165, 9.455], [4.995, 1.237, 6.642], [9.597, 8.398, 8.465], [3.162, 4.442, 8.706], [3.12, 7.67, 7.179], [1.366, 6.71, 5.433], [6.895, 5.522, 11.377], [3.064, 3.816, 17.785], [2.359, 9.702, 23.65], [2.36, 6.205, 23.654], [5.533, 4.419, 18.131], [4.273, 4.029, 19.614], [2.357, 2.702, 23.65], [9.87, 0.113, 17.075], [10.886, 6.036, 19.822], [7.273, 3.188, 18.256], [6.568, 10.13, 19.972], [3.831, 9.654, 19.416], [5.851, 6.484, 20.086], [5.956, 2.652, 19.987], [4.764, 4.455, 21.641], [3.365, 2.16, 19.572], [10.014, 4.46, 21.639], [3.51, 7.953, 23.226], [7.153, 6.704, 16.462], [9.945, 10.24, 19.084], [10.017, 7.952, 21.641], [0.975, 6.062, 16.984], [3.506, 0.953, 23.223], [7.285, 0.955, 21.837], [4.73, 3.381, 16.372], [0.924, 9.703, 22.121], [6.175, 6.204, 22.125], [4.091, 7.654, 19.66], [10.735, 7.41, 18.311], [10.011, 0.959, 21.638], [2.039, 4.455, 21.836], [10.05, 9.707, 23.589], [10.048, 2.707, 23.59], [5.746, 9.277, 16.013], [10.052, 6.204, 23.596], [9.792, 1.614, 15.639], [7.926, 4.977, 19.087], [3.211, 6.059, 17.289], [9.842, 4.273, 19.528], [7.289, 4.456, 21.835], [5.246, 1.461, 17.553], [2.312, 7.833, 18.445], [3.275, 5.766, 19.487], [4.76, 0.954, 21.64], [7.611, 6.204, 23.653], [4.801, 9.705, 23.598], [4.839, 7.238, 17.88], [1.587, 1.86, 15.157], [8.756, 0.955, 23.222], [4.162, 5.152, 15.779], [4.801, 6.202, 23.594], [8.76, 7.954, 23.224], [2.044, 7.954, 21.834], [3.507, 4.452, 23.224], [7.608, 2.706, 23.651], [7.291, 7.953, 21.836], [6.171, 2.706, 22.124], [7.61, 9.703, 23.651], [8.424, 0.663, 19.885], [9.613, 4.939, 15.011], [6.172, 9.703, 22.125], [1.431, 1.208, 17.283], [0.951, 3.562, 16.122], [0.921, 2.705, 22.121], [6.776, 3.186, 16.248], [8.758, 4.455, 23.224], [2.035, 0.954, 21.834], [4.89, 0.77, 19.426], [0.923, 6.205, 22.125], [8.588, 2.621, 19.964], [7.041, 6.602, 18.381], [4.766, 7.96, 21.643], [4.798, 2.704, 23.593], [2.722, 9.309, 16.73], [7.162, 8.249, 15.704], [1.982, 2.458, 18.436], [0.543, 8.976, 16.911], [0.826, 5.174, 15.474], [3.874, 6.895, 13.782], [3.514, 2.223, 15.308], [9.629, 3.351, 15.958], [2.864, 7.435, 15.746], [9.264, 3.574, 17.631], [3.594, 8.967, 13.554], [6.708, 0.617, 15.951], [0.865, 2.966, 19.718], [1.627, 10.304, 14.735], [8.778, 7.568, 18.523], [8.37, 9.559, 16.182], [8.011, 1.986, 12.06], [7.527, 7.847, 14.04], [9.197, 6.796, 13.648], [7.961, 1.111, 17.917]]}, "run_times": ["melt and quench of 2 cells with the learned potential PET-MAD, 64 runs (164 atoms): 3,528 to 5,524 s each on 4 vCPUs (AMD EPYC).", "r²SCAN relaxation, 128 runs (164 atoms): 132 to 892 s each on 16 vCPUs (AMD EPYC, Intel Xeon).", "HSE06 single point, 4 runs (164 atoms): 434 to 742 s each on 16 vCPUs (AMD EPYC, Intel Xeon)."]}